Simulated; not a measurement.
{"formula": "Sr3RhCu", "space_group": "P2_1/m", "property": "electric field gradients and quadrupole couplings", "method": {"name": "r²SCAN", "program": "dft", "known_error": "In our tests on 74 crystals, 83 quadrupole couplings of various elements lay typically 10% from the measured ones, and within 25% four times in five, though small ones can be far off."}, "notes": ["The gradients are for atoms at rest. Vzz is the tensor's principal value of largest size. A coupling is the size of eQVzz/h, for the isotope's tabulated quadrupole moment Q (Stone, IAEA, INDC(NDS)-0833, 2021). A site's number counts its element's sites in the structure's order."], "caution": "Some of these results are doubtful; see the notes after them.", "structure": {"cell": {"a": 7.145, "b": 4.248, "c": 10.675, "beta": 100.65}, "sites": [["Sr", "2e", 0.2172, 0.25, 0.0716], ["Sr", "2e", 0.2503, 0.25, 0.4362], ["Sr", "2e", 0.7612, 0.25, 0.2416], ["Rh", "2e", 0.923, 0.25, 0.7667], ["Cu", "2e", 0.5714, 0.25, 0.723]], "relaxed_in": "r²SCAN", "starting_structure": "a calculated one from the Alexandria database"}, "values": {"sites": {"Sr1": {"Vzz_1e21_V_per_m2": 3.8, "asymmetry": 0.02, "isotope": "87Sr", "quadrupole_coupling_size_MHz": 28.0, "highest_NQR_line_MHz": 4.67}, "Sr2": {"Vzz_1e21_V_per_m2": 3.08, "asymmetry": 0.18, "isotope": "87Sr", "quadrupole_coupling_size_MHz": 22.7, "highest_NQR_line_MHz": 3.78}, "Sr3": {"Vzz_1e21_V_per_m2": 8.55, "asymmetry": 0.06, "isotope": "87Sr", "quadrupole_coupling_size_MHz": 63.1, "highest_NQR_line_MHz": 10.5}, "Rh": {"Vzz_1e21_V_per_m2": 2.5, "asymmetry": 0.78}, "Cu": {"Vzz_1e21_V_per_m2": -3.7, "asymmetry": 0.48, "Vzz_axis": "towards a neighbouring Rh", "isotope": "63Cu", "quadrupole_coupling_size_MHz": 19.7, "highest_NQR_line_MHz": 10.2}}}, "ground_state": {"method": "r²SCAN", "program": "dft", "energy_above_hull_meV_per_atom": 66, "magnetic_order": "none"}, "notes_on_the_results": {"notes": ["By Löwdin's projections, Cu's d orbitals hold 9.78 electrons, and dxy + dx²−y² − (dxz + dyz)/2 − dz² is +0.02, with z along the axis of Vzz. These counts move charge from anions to cations, so they compare only between sites with like neighbours, and to about 0.03 electron. A positive imbalance makes Vzz more positive, but uneven p orbitals, which aren't counted, often outweigh it.", "At Sr1, Sr2, Sr3 and Rh, a coarser mesh of k-points may change the gradient by up to a quarter, or by 0.04 × 10²¹ V/m² where it is small."]}, "run_times": {"this_property": ["r²SCAN single point with electric field gradients, 2 runs (10 atoms): 24 s (594 k-points) and 45 s (1,296 k-points) on 16 vCPUs (AMD EPYC).", "r²SCAN single point (10 atoms, 294 k-points): 22 s on 16 vCPUs (AMD EPYC).", "Together these used 24 vCPU-minutes."]}}